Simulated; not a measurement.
{"formula": "VS2", "space_group": "P-6m2", "property": "band gap and magnetic moments under pressure", "method": {"name": "r²SCAN+rVV10, from cells of slightly less and more volume with the shape and atoms relaxed, at 0 K", "program": "dft", "known_error": "In our tests of r²SCAN on nine mostly stiff crystals without moments, the gap's dE/d ln V was on average 1.0 eV from the measured one and its dE/dP 7 meV per GPa, though a soft crystal's error per GPa can be many times that, and those tests say nothing of a magnet's slopes."}, "notes": ["Its molecules, chains or layers are only weakly bound to one another, so the modulus, and any slope per GPa, is rough.", "The remaining notes are on the crystal's structure and ground state.", "Without a U, the gap in r²SCAN+rVV10 of a compound with moments on an open d shell can be several times too narrow.", "r²SCAN+rVV10 can choose the wrong magnetic order, or give one to a crystal that really has none."], "caution": "Some of these results are doubtful; see the notes after them.", "structure": {"cell": {"a": 3.171, "c": 6.604}, "sites": [["V", "1a", 0, 0, 0], ["S", "2h", "1/3", "2/3", 0.2244]], "relaxed_in": "r²SCAN+rVV10", "starting_structure": "a calculated one from the Alexandria database"}, "values": {"gap_slope_with_pressure_meV_per_GPa": -78.1, "gap_slope_with_log_volume_eV": 2.13, "least_direct_gap_slope_with_log_volume_eV": -0.83, "log_moment_slope_with_log_volume": 0.35, "hydrostatic_bulk_modulus_GPa": 27.3}, "ground_state": {"method": "r²SCAN+rVV10", "program": "dft", "energy_above_hull_meV_per_atom": 35, "band_gap_eV": 0.31, "magnetic_order": "antiferromagnetic"}, "notes_on_the_results": {"notes": ["With 1% less and more volume (steps of 0.01 in ln V), and the shape and atoms relaxed, in the same magnetic order, the pressure changes by +0.29 and −0.25 GPa, which is a bulk modulus of 27.3 GPa. Each 1% of volume changes a by 0.11% and c by 0.79%.", "The r²SCAN+rVV10 gap changes by −22 meV when squeezed and by +20 meV when stretched, so dE/d ln V is 2.13 eV and dE/dP is −78.1 meV per GPa.", "The least direct gap changes by +8 meV when squeezed and by −8 meV when stretched, so its dE/d ln V is −0.83 eV and its dE/dP is 30.3 meV per GPa.", "The integral of the spin density's size, which is 0.45 μB per atom, changes by −0.36% when squeezed and by +0.34% when stretched, so d ln m/d ln V is 0.35.", "In this method a strain lowers the structure's energy, so it is mechanically unstable, and these results are for it with its symmetry kept.", "A slope of under 1 eV in the volume is within the method's error, so even its sign is unsure.", "The remaining notes are on the crystal's structure and ground state.", "Another structure of this formula, one from the Materials Project in space group P6_3/mmc, lies 21 meV per atom below the crystal."]}, "run_times": {"this_property": ["r²SCAN+rVV10 relaxation in a fixed cell, 5 runs (6 atoms, 432 k-points, spin-polarised): from 7 s (1 step) to 11 s (3 steps) on 16 vCPUs (AMD EPYC), summing to 39 s.", "r²SCAN+rVV10 single point with band energies, 3 runs (6 atoms, 432 k-points, bands at 48 k-points, spin-polarised): 15 to 22 s each on 4 vCPUs (AMD EPYC), summing to 54 s.", "Together these used 14 vCPU-minutes."]}}